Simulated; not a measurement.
{"formula": "C34H30N4O2", "space_group": "P-1", "property": "effective masses", "method": {"name": "r²SCAN+rVV10 without spin–orbit coupling or phonons, as the bare bands' conductivity masses, averaged over each edge's carriers at 300 K", "program": "The DFT code and BoltzTraP2 26.3.1"}, "notes": ["A carrier's mass is the harmonic mean over directions.", "The distance to the next band is the least at one k-point, among the states within 0.1 eV of the edge.", "A density-of-states mass gives the effective density of states at 300 K, and can lie under the conductivity mass where a band isn't parabolic.", "Values are capped at 50 mₑ. A heavier mass is only rough, and the interpolation's noise can make it far too light.", "Coordinates of k are in the reciprocal axes of the conventional cell.", "The remaining notes are on the crystal's structure and ground state.", "In a crystal of molecules, the gap in r²SCAN+rVV10 was typically 35 to 45% narrower than by G₀W₀ in our tests."], "values": {"electron_mass_mₑ": 9.5, "electron_masses_by_direction_mₑ": {"at 3° from [10−1]": 4.1, "at 10° from [1−11]": 17, "at 16° from b": "over 50"}, "electron_density_of_states_mass_mₑ": 9.0, "effective_density_of_conduction_states_at_300_K_per_cm3": 6.8e+20, "conduction_bottom_at": "zone-boundary point k = (0.5, 0, 0)", "distance_to_the_next_conduction_band_eV": 0.04, "hole_mass_mₑ": 5.3, "hole_masses_by_direction_mₑ": {"at 11° from [1−1−1]": 3.1, "at 14° from [11−1]": 5.5, "at 25° from [101]": 16}, "hole_density_of_states_mass_mₑ": 4.4, "effective_density_of_valence_states_at_300_K_per_cm3": 2.3e+20, "valence_top_at": "zone-boundary point k = (0.5, 0, 0.5)", "distance_to_the_next_valence_band_eV": 0.05}, "structure": {"cell": {"a": 8.831, "b": 9.148, "c": 9.696, "alpha": 73.89, "beta": 69.82, "gamma": 62.11}, "sites": [["C", "2i", 0.0091, 0.0332, 0.1778], ["C", "2i", 0.0692, 0.4898, 0.7869], ["C", "2i", 0.0847, 0.9402, 0.2962], ["C", "2i", 0.077, 0.4083, 0.6815], ["C", "2i", 0.0946, 0.1238, 0.0684], ["C", "2i", 0.1514, 0.7804, 0.4949], ["C", "2i", 0.2236, 0.483, 0.8018], ["C", "2i", 0.2416, 0.9408, 0.3023], ["C", "2i", 0.2512, 0.1228, 0.0759], ["C", "2i", 0.2405, 0.3134, 0.5933], ["C", "2i", 0.3275, 0.0313, 0.1934], ["C", "2i", 0.3449, 0.5968, 0.0927], ["C", "2i", 0.3857, 0.3936, 0.7101], ["C", "2i", 0.3968, 0.307, 0.6071], ["C", "2i", 0.413, 0.4233, 0.1259], ["C", "2i", 0.4286, 0.7982, 0.4877], ["C", "2i", 0.4314, 0.6734, 0.9675], ["H", "2i", 0.0426, 0.583, 0.3344], ["H", "2i", 0.0583, 0.4386, 0.1444], ["H", "2i", 0.0393, 0.1984, 0.9749], ["H", "2i", 0.1117, 0.9659, 0.8283], ["H", "2i", 0.1503, 0.6971, 0.5986], ["H", "2i", 0.1427, 0.2071, 0.522], ["H", "2i", 0.2189, 0.5474, 0.8826], ["H", "2i", 0.2242, 0.6736, 0.1645], ["H", "2i", 0.3128, 0.196, -0.0119], ["H", "2i", 0.3455, 0.3638, 0.2238], ["H", "2i", 0.3773, 0.8088, 0.9447], ["H", "2i", 0.4042, 0.7347, 0.6015], ["H", "2i", 0.4484, 0.0301, 0.1994], ["H", "2i", 0.4296, 0.9152, 0.4942], ["H", "2i", 0.5059, 0.3883, 0.7216], ["O", "2i", 0.2544, 0.2266, 0.4944], ["N", "2i", 0.0317, 0.8382, 0.4192], ["N", "2i", 0.2796, 0.8378, 0.4313]], "relaxed_in": "r²SCAN+rVV10", "starting_structure": "a measured one from the Crystallography Open Database"}, "ground_state": {"method": "r²SCAN+rVV10", "program": "dft", "energy_above_hull_meV_per_atom": 167, "magnetic_order": "none"}, "notes_on_the_results": {"notes": ["Electrons, whose edge lies at the zone-boundary point k = (0.5, 0, 0): 4.06 mₑ at 3° from [10−1], 16.6 at 10° from [1−11] and 110 at 16° from b, with a harmonic mean of 9.52. Their density-of-states mass, with all bands and valleys, is 9.04 mₑ. At the edge's own wavevector, the next band lies 0.22 eV higher. Among the states within 0.1 eV of the edge, that vertical distance falls to about 0.04 eV.", "The remaining notes are on the crystal's structure and ground state.", "Its volume ends 5% smaller than in the measured structure from which it began. The calculation leaves out thermal and zero-point expansion."], "on_the_method": {"known_error": "We have no test on crystals of molecules or on bands as narrow as its electrons' and holes', whose masses depend strongly on the functional, and whose real carriers often hop as small polarons."}}, "run_times": {"this_property": ["r²SCAN+rVV10 single point with band energies, 4 runs (70 atoms, 18 k-points): from 38 s to 51 s (both of those: bands at 320 k-points) on 16 vCPUs (AMD EPYC), summing to 2.9 min.", "BoltzTraP2, band interpolation and Boltzmann transport (70 atoms, 8 bands, 308 irreducible k-points): 3 s on 4 vCPUs (Intel Xeon).", "Together these used 47 vCPU-minutes."]}}